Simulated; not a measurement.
{"formula": "SrMn2AsP", "space_group": "I4mm", "property": "phonon spectrum", "method": {"name": "harmonic phonons by finite displacements in r²SCAN", "program": "The DFT code for the forces and phonopy 4.13 for the interpolation, with our own scripts for the force constants and sums", "known_error": "In our tests of r²SCAN on magnetic insulators, mostly with a U, the highest optical frequency at Γ, without any longitudinal shift, was typically 1% from the measured one and at worst 35% (17 crystals), and the entropy, which lacks the spins' part, up to 22% too low (4)."}, "notes": ["The force constants are from frozen waves at 4 distinct wavevectors, on a superlattice that is at least 8 Å across.", "The LO–TO splitting is from Born charges and ε∞ found by perturbation theory with PBEsol+U, on the crystal as relaxed in PBEsol+U, with a U of 3.9 eV on Mn, so the longitudinal modes and the highest frequency are less sure than the rest.", "The optical frequencies at Γ are without the shift of the longitudinal modes.", "On a superlattice under 10 Å across the displacements may be off by 5% or more, since it has few of the long waves on which they rest.", "The sums over the modes are given whether or not the crystal survives to each temperature, and leave out anharmonicity, thermal expansion and the spins' part.", "An instability between the calculated wavevectors could be missed, as could a weak one to a uniform strain.", "The Debye temperature is that of a Debye spectrum with the same mean frequency, and can lie far from the usual one, which rests on the sound waves.", "The dispersion's lines are in the reciprocal axes of the conventional cell, and run from Γ up to the wave that doubles the primitive cell. A point with * is interpolated, which is least sure for the lowest branches, and can make a real mode imaginary. At ζ = 0 the longitudinal modes have their shift for that direction. On a superlattice under 10 Å across, a low mode with * can be off by half or more, as one was in our test of HfVGe.", "Wavevectors q are in the reciprocal axes of the conventional cell.", "The remaining notes are on the crystal's structure and ground state.", "r²SCAN can choose the wrong magnetic order, or give one to a crystal that really has none."], "caution": "The crystal's structure or ground state is in some doubt; see the notes after the results.", "values": {"has_imaginary_modes": false, "highest_frequency_cm-1": 313, "optical_frequencies_at_gamma_cm-1": [77, 77, 108, 136, 136, 166, 218, 230, 230, 286, 286, 296], "highest_longitudinal_frequency_at_gamma_cm-1": 313, "frequencies_at_zone_boundary_cm-1": {"q = (0, 0, 1)": [33, 33, 61, 61, 94, 110, 138, 138, 170, 206, 231, 231, 286, 286, 310], "q = (1/2, 0, 1/2)": [59, 78, 91, 95, 99, 122, 125, 179, 186, 208, 224, 227, 283, 287, 294], "q = (1/2, 1/2, 0)": [77, 94, 97, 109, 110, 123, 162, 168, 172, 194, 196, 257, 278, 279, 307]}, "dispersion_cm-1": {"(ζ, 0, 0)": {"ζ = 0": [0, 0, 0, 77, 98, 108, 136, 136, 166, 218, 230, 241, 286, 296, 313], "ζ = 1/4*": [46, 49, 83, 88, 99, 105, 131, 158, 172, 214, 229, 235, 284, 290, 305], "ζ = 1/2*": [60, 78, 90, 95, 99, 121, 126, 178, 186, 208, 225, 227, 283, 289, 292], "ζ = 3/4*": [60, 67, 72, 78, 100, 109, 134, 163, 174, 200, 229, 232, 285, 290, 301], "ζ = 1": [33, 33, 61, 61, 94, 110, 138, 138, 170, 206, 231, 231, 286, 286, 310]}, "(ζ, ζ, 0)": {"ζ = 0": [0, 0, 0, 77, 98, 108, 136, 136, 166, 218, 230, 241, 286, 296, 313], "ζ = 1/8*": [32, 46, 62, 81, 102, 103, 141, 142, 167, 216, 226, 242, 283, 293, 311], "ζ = 1/4*": [60, 82, 88, 91, 98, 117, 153, 155, 167, 208, 215, 247, 279, 285, 307], "ζ = 3/8*": [77, 88, 94, 103, 104, 128, 163, 165, 167, 198, 202, 254, 278, 280, 306], "ζ = 1/2": [77, 94, 97, 109, 110, 123, 162, 168, 172, 194, 196, 257, 278, 279, 307]}, "(0, 0, ζ)": {"ζ = 0": [0, 0, 0, 77, 77, 136, 136, 141, 166, 218, 230, 230, 286, 286, 308], "ζ = 1/4*": [10, 10, 27, 76, 76, 136, 136, 139, 166, 216, 230, 230, 286, 286, 308], "ζ = 1/2*": [21, 21, 54, 71, 71, 132, 137, 137, 168, 212, 230, 230, 286, 286, 309], "ζ = 3/4*": [29, 29, 65, 65, 78, 120, 138, 138, 169, 208, 231, 231, 286, 286, 310], "ζ = 1": [33, 33, 61, 61, 94, 110, 138, 138, 170, 206, 231, 231, 286, 286, 310]}}, "density_of_states": {"bin_width_cm-1": 20, "percent_of_modes": [0, 1, 3, 10, 14, 9, 7, 4, 11, 4, 8, 6, 4, 3, 11, 5]}, "mean_frequency_cm-1": 169, "mean_frequency_by_element_cm-1": {"Sr": 88, "Mn": 181, "As": 153, "P": 244}, "debye_temperature_of_the_mean_frequency_K": 325, "widest_gap_cm-1": 20, "branch_groups": [{"branches": 9, "range_cm-1": [0, 186], "kinetic_energy_percent": {"Mn": 39, "Sr": 33, "As": 20}}, {"branches": 3, "range_cm-1": [194, 257], "kinetic_energy_percent": {"Mn": 54, "As": 40}}, {"branches": 3, "range_cm-1": [277, 313], "kinetic_energy_percent": {"P": 69, "Mn": 30}}], "zero_point_energy_meV_per_atom": 31.5, "vibrational_free_energy_meV_per_atom": {"50 K": 31, "100 K": 27, "200 K": 7, "298 K": -23, "600 K": -158, "1000 K": -397}, "vibrational_entropy_J_per_K_mol_atoms": {"50 K": 3.8, "100 K": 11.8, "200 K": 25.0, "298 K": 34.0, "600 K": 50.8, "1000 K": 63.4}, "isochoric_heat_capacity_J_per_K_mol_atoms": {"50 K": 7.6, "100 K": 15.6, "200 K": 21.7, "298 K": 23.4, "600 K": 24.5, "1000 K": 24.8}, "isochoric_specific_heat_at_298_K_J_per_g_K": 0.385, "mean_on_site_force_constant_N_per_m": {"Sr": 43, "Mn": 122, "As": 119, "P": 118}, "rms_displacement_along_one_axis_at_298_K_Å": {"Sr": 0.117, "Mn": 0.094, "As": 0.094, "P": 0.095}, "rms_displacement_along_one_axis_at_0_K_Å": {"Sr": 0.048, "Mn": 0.046, "As": 0.043, "P": 0.052}, "rms_displacement_by_axis_at_298_K_Å": {"Sr": {"c": 0.12, "perpendicular to c": 0.115}, "Mn": {"c": 0.105, "perpendicular to c": 0.089}, "As": {"c": 0.093, "perpendicular to c": 0.094}, "P": {"c": 0.094, "perpendicular to c": 0.095}}}, "structure": {"cell": {"a": 4.025, "c": 12.824}, "sites": [["Sr", "2a", 0, 0, 0], ["Mn", "4b", 0, 0.5, 0.2427], ["As", "2a", 0, 0, 0.3618], ["P", "2a", 0, 0, 0.6361]], "relaxed_in": "r²SCAN", "starting_structure": "a calculated one from the Open Quantum Materials Database"}, "ground_state": {"method": "r²SCAN", "program": "dft", "energy_above_hull_meV_per_atom": 6, "magnetic_order": "antiferromagnetic"}, "notes_on_the_results": {"notes": ["The zone's boundary is listed only where a wave doubles the cell. The softest mode there has 52% of its kinetic energy on Mn, 34% on As and 14% on P, and moves the atoms mostly perpendicular to c.", "The forces are those of its calculated antiferromagnetic order at 0 K.", "The remaining notes are on the crystal's structure and ground state.", "Without a U, the gap in r²SCAN of a compound with moments on an open d shell can be several times too narrow."]}, "run_times": {"this_property": ["r²SCAN single point (5 atoms, 512 k-points, spin-polarised): 55 s on 4 vCPUs (Intel Xeon).", "r²SCAN single point, 27 runs (spin-polarised): from 13 s (5 atoms, 512 k-points) to 71 s (10 atoms, 256 k-points) on 16 vCPUs, summing to 18 min.", "PBEsol+U single point, 3 runs (5 atoms, spin-polarised): from 9 s (100 k-points) to 12 s (512 k-points) on 4 vCPUs (AMD EPYC), summing to 30 s.", "PBEsol+U relaxation (5 atoms, 200 k-points, spin-polarised, 6 steps): 25 s on 4 vCPUs (Intel Xeon).", "PBEsol+U single point with band energies, 2 runs (5 atoms, 400 k-points, spin-polarised): 25 s (bands at 221 k-points) and 27 s (bands at 52 k-points) on 4 vCPUs.", "PBEsol+U DFPT permittivity and Born charges with their ground state (5 atoms, 243 k-points, 576-point k-mesh for the density and further k-points of its own for the field's response, spin-polarised): 55 s on 16 vCPUs (AMD EPYC).", "phonopy, phonon spectrum and thermal properties from given force constants (5 atoms): 2 s on 4 vCPUs (AMD EPYC).", "phonopy, phonon density of states from given force constants (5 atoms): 1 s on 4 vCPUs (AMD EPYC).", "phonopy, phonon dispersion from given force constants (5 atoms): 1 s on 4 vCPUs (AMD EPYC).", "Together these used 5.3 vCPU-hours."]}}